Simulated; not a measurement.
{"defect": "a vacancy of O", "place": "4.1 Å into the amorphous SiO₂ from interface 2, the N face, (000-1), of Al₀.₂₅Ga₀.₇₅N under SiO₂", "stack": "SiO₂ on the polar faces of Al₀.₂₅Ga₀.₇₅N", "series": ["the O vacancy in a stack of SiO₂ on the polar faces of Al₀.₂₅Ga₀.₇₅N, by its depth at interface 2, the N face, (000-1), of Al₀.₂₅Ga₀.₇₅N under SiO₂"], "model": "The clean cell has 266 atoms and is 11.5 × 11.5 Å in the plane. It repeats 12 Å of Al₀.₂₅Ga₀.₇₅N and 13 Å of amorphous SiO₂, with no vacuum. In the plane the Al₀.₂₅Ga₀.₇₅N has r²SCAN's lattice constant of GaN (a = 3.184 Å). About a quarter of each plane's cations are Al, at random, but its band edges are an ordered alloy's. The film is one small, fully bonded network of about 2.3 g/cm³, which stands in for the glass. Interface 1 has nine Ga–O and three Al–O bonds to the film. Interface 2 has seven N–Si and four N–Ga bonds to the film, with four Ga atoms in the film beside it. Both faces' bonding was chosen by counting electrons, to fill every bond and to offset the crystal's polarisation. The cell has one threefold Al atom and three threefold O atoms. The cell began with the bonds of a model of SiO₂ on the polar faces of GaN. That is one of 48 networks that were annealed by switching bonds under a model of springs, with six H atoms on chosen sorts of site. The learned potential PET-MAD relaxed the lowest, and r²SCAN chose among eight for a low energy, a clean gap, a small field in the channel and a usual density. The cell was aged until 47 anneals and pushes with PET-MAD proposed nothing that r²SCAN put 0.01 eV lower. r²SCAN then relaxed its atoms and its period. A real interface has many local structures, and this is only one.", "method": "Plane-wave PAW DFT in our DFT code, with waves that fade out about a cutoff of 510 eV and end at 561, the one k-point (¼, ¼, ¼) and 0.01 eV of Gaussian smearing. The meta-GGA r²SCAN and the screened hybrid HSE06 each relaxed all the atoms, at a fixed lattice. The learned potential PET-MAD, which knows no charge, relaxed 48 starts near this site and proposed 12 forms. Rough neutral single points, and then the relaxed states' orbitals, suggested which charges could be stable with the Fermi level between about -0.8 and 5.3 eV on HSE06's scale below. No charge past ±4 was tried, nor past ±2 in a cell that differs from the clean one only by an O atom or an added H. r²SCAN relaxed the likeliest forms, and some that were built by rule, with the charge +2, +1 or 0. In each charge that it held, it also relaxed any new form among the lowest two that another learned potential found from those forms and 32 or more distortions. That search had two rounds, whose starts and forms are counted together, repeats included. The second had more and other distortions, and handed up to twice as many forms to r²SCAN. HSE06 relaxed the lowest of them and further starts, with the charge +2, +1 or 0. Each charge's lowest state was then solved again, in every functional, with a free spin and a search for lower electronic states. A charge counts only if it stays at the defect. Its periodic images are removed by this study's own solution of Komsa and Pasquarello's model, with a Gaussian charge and a fitted dipole between layers of calculated permittivity, lined up at the far atoms. As a check, HSE06 relaxed each state again in a cell of twice the area, without that search. A layer's band edges are calculated apart, in the same functional on a k-mesh, and lined up by the potential at its inner atoms. They are the bulk material's, and lack a thin layer's confinement, though a monolayer's are those of the lone sheet. A crystal's have r²SCAN's shift from spin–orbit coupling, which nothing else has, and a glass's lie in the tails of its bands. No energy has vibrations or temperature.", "known_errors": "Against 10 measured levels of dangling bonds at Si and SiC under SiO₂, HSE06 was 0.58 eV off on average (28% of the gap). That failed our check, as it did no better between like cases than predicting no change. On Si its +1/0 levels were on average 0.31 eV too low (28%), and its 0/−1 levels 0.13 eV too high (12%). On SiC those of a C adatom over a second-layer C, which may not be the measured centre, were 2.01 eV too high (62%). On the hollow site, which was tried afterwards, its +1/0 level was 0.43 eV too low (13%), and its 0/−1 level 0.92 eV too high (28%). Against 46 measured levels of main-group defects in bulk crystals, placed in the middle of such stacks' channels, HSE06 gave a value for 43, and was 0.13 eV off on average (7% of the gap). That missed our marks, but beat predicting no change between like cases. Against 24 measured levels of transition metals placed likewise, HSE06 was 0.18 eV off on average (13% of the gap). That passed our check. Against 9 measured levels in insulators, which are less surely assigned, HSE06 gave a value for 7, and was 0.54 eV off on average (8% of the insulator's calculated gap), mostly too low. That missed our marks, but beat predicting no change between like cases. Against 36 measured valence offsets at insulators, HSE06 was 0.73 eV off on average (36% of their size), mostly too low. That missed our marks, but beat predicting no change between like cases. HSE06's isotropic hyperfine couplings were a median of 22% from 9 measured ones. That missed our marks, but beat predicting no change between like cases. This stack's HSE06 barrier for holes from Al₀.₂₅Ga₀.₇₅N into amorphous SiO₂, at its (0001) face, is 2.27 eV (70%) under one laboratory's measurement. A 4×4 k-mesh moved r²SCAN's formation energies of seven defects by up to 0.03 eV (about 1%) in a stack on Si that is 12 Å wide, and a Si vacancy's by 0.18 eV (about 5%) in one of 11 Å. The search for forms had one round unless the method says two, and it can miss a lower one, above all in a glass. After one round, a harder search put some charge over 0.1 eV lower in r²SCAN in 18 of 70 random defects, by 0.55 eV on average (19% of those formation energies) and up to 1.3. After two, a third round did so in 8 of 50 others, by 0.47 eV on average (23% of those formation energies) and up to 1.0. A state with fewer than two unpaired electrons had our DFT code's light search for lower electronic states, and its standard one lowered none of 180 such states. In 139 defects, VASP's r²SCAN levels on the same structures differed by 0.02 eV on average (0.8% of the first layer's HSE06 gap).", "notes": ["The defect may have further levels in its own layer's wider gap, since a charge whose orbital lies in the bands of Al₀.₂₅Ga₀.₇₅N can't be kept on it here."], "conventions": "Edges, levels and orbitals count from each functional's own valence edge of Al₀.₂₅Ga₀.₇₅N, where that layer comes nearest to the defect. A formation energy has the Fermi level there, and exchanges atoms with O₂ molecules. Atoms keep their numbers in the clean stack. The near atoms' places count from the defect's centre, with z across the layers. Each is at its periodic image nearest that, so a bond may cross the cell's edge. An IAO charge is an atom's charge in our DFT code's intrinsic atomic orbitals. A distortion includes any shift of whole layers against each other, which so small a cell can exaggerate.", "the_site_in_the_clean_stack_in_HSE06": {"atoms": [{"atom": "O212", "bonds_angstrom": ["Si 1.612", "Si 1.615"], "bond_angles_degrees": [136.5], "iao_charge": -0.94}], "distances_between_its_neighbours_angstrom": [3.0]}, "band_edges_eV": {"HSE06": {"Al₀.₂₅Ga₀.₇₅N": {"valence": 0.0, "conduction": 3.72}, "amorphous SiO₂": {"valence": -0.84, "conduction": 6.63}}, "HISS": {"Al₀.₂₅Ga₀.₇₅N": {"valence": 0.0, "conduction": 4.6}, "amorphous SiO₂": {"valence": -1.07, "conduction": 7.47}}, "TASK": {"Al₀.₂₅Ga₀.₇₅N": {"valence": 0.0, "conduction": 3.68}, "amorphous SiO₂": {"valence": -0.68, "conduction": 7.81}}, "r²SCAN": {"Al₀.₂₅Ga₀.₇₅N": {"valence": 0.0, "conduction": 2.9}, "amorphous SiO₂": {"valence": -0.57, "conduction": 5.79}}, "G₀W₀ from HSE06, in the bulk crystal, on HSE06's scale, with no like correction to the defect's levels": {"known_error": "G₀W₀'s edges aren't shown to be better than the hybrids'. It has no vertex terms or vibrations, its gap of Si is 1.41 eV, or 26% over the 1.12 measured at room temperature, and a start from r²SCAN made seven crystals' gaps 6 to 15% narrower.", "Al₀.₂₅Ga₀.₇₅N": {"valence": -0.83, "conduction": 3.65}}}, "lowest held charges as the Fermi level rises through the gap of Al₀.₂₅Ga₀.₇₅N": {"HSE06": ["+2", "0"], "HISS": ["+2", "0"], "TASK": ["+2", "0"], "r²SCAN": ["+2", "+1", "0"]}, "charge_transition_levels": [{"charges": "+2/+1", "eV": {"HSE06": 1.22, "HISS": 1.69, "TASK": 1.04, "r²SCAN": 0.52}, "against Al₀.₂₅Ga₀.₇₅N": {"in the gap": ["HSE06", "HISS", "TASK", "r²SCAN"]}, "in_HSE06": {"both_charges_can_be_the_lowest": false, "from the edges of Al₀.₂₅Ga₀.₇₅N, eV": {"over_valence": 1.22, "under_conduction": 2.5}, "from the edges of amorphous SiO₂, eV": {"over_valence": 2.06, "under_conduction": 5.41}, "at the fixed atoms of charge +2": {"vertical_level_eV": 3.89, "relaxation_energy_eV": 2.66}, "eV in a cell of twice the area": 1.2}}, {"charges": "+2/0", "eV": {"HSE06": 1.13, "HISS": 1.58, "TASK": 0.89, "r²SCAN": 0.53}, "against Al₀.₂₅Ga₀.₇₅N": {"in the gap": ["HSE06", "HISS", "TASK", "r²SCAN"]}, "in_HSE06": {"both_charges_can_be_the_lowest": true, "mass_weighted_distortion_angstrom_root_u": 8.3, "note": "The two charges differ in their bonds, so the distortion and any relaxation energy include that rebonding, which may have a barrier.", "from the edges of Al₀.₂₅Ga₀.₇₅N, eV": {"over_valence": 1.13, "under_conduction": 2.59}, "from the edges of amorphous SiO₂, eV": {"over_valence": 1.97, "under_conduction": 5.51}, "eV in a cell of twice the area": 1.11}}, {"charges": "+1/0", "eV": {"HSE06": 1.03, "HISS": 1.47, "TASK": 0.73, "r²SCAN": 0.54}, "against Al₀.₂₅Ga₀.₇₅N": {"in the gap": ["HSE06", "HISS", "TASK", "r²SCAN"]}, "in_HSE06": {"both_charges_can_be_the_lowest": false, "mass_weighted_distortion_angstrom_root_u": 2.4, "from the edges of Al₀.₂₅Ga₀.₇₅N, eV": {"over_valence": 1.03, "under_conduction": 2.69}, "from the edges of amorphous SiO₂, eV": {"over_valence": 1.87, "under_conduction": 5.6}, "at the fixed atoms of charge +1": {"vertical_level_eV": 2.96, "relaxation_energy_eV": 1.93}, "eV in a cell of twice the area": 1.03}}], "U = E(q+1) + E(q−1) − 2E(q), in eV, by q": {"+1": {"HSE06": -0.2, "HISS": -0.22, "TASK": -0.32, "r²SCAN": 0.02}}, "charge_states": [{"charge": "+2", "formation_energy_eV": {"HSE06": 2.67, "HISS": 2.06, "r²SCAN": 4.05}, "in_HSE06": {"net_spin_moment_mu_B": 0, "atoms": [{"atom": "Si193", "bonds_angstrom": {"O252": 1.551, "O222": 1.557, "O224": 1.559}, "bond_angles_degrees": [116.7, 116.9, 126.1], "iao_charge": 1.88, "iao_charge_in_the_clean_stack": 1.83}, {"atom": "Si183", "bonds_angstrom": {"O249": 1.543, "O210": 1.558, "O236": 1.568}, "bond_angles_degrees": [114.7, 116.4, 128.4], "iao_charge": 1.9, "iao_charge_in_the_clean_stack": 1.84}, {"atom": "Ga142", "bonds_angstrom": {"N135": 1.894, "N121": 1.899, "N126": 1.905}, "bond_angles_degrees": [114.0, 115.6, 118.3], "iao_charge": 1.0, "iao_charge_in_the_clean_stack": 0.99}, {"atom": "O154", "bonds_angstrom": {"Si178": 1.617, "Al144": 1.809}, "bond_angles_degrees": [136.6], "iao_charge": -0.91, "iao_charge_in_the_clean_stack": -0.86}], "distances_across_the_defect_angstrom": {"Si193–Si183": 3.68}, "broken_bonds_angstrom": {"Ga142–O154": 2.72}, "largest_move_of_a_host_atom_angstrom": {"within 5 Å": 0.49, "beyond": 0.37}, "localised_orbitals": [{"eV": 3.31, "spin": "both", "filling": 0.0, "share_on_the_near_atoms": 0.88, "largest_shares": {"Si193": 0.24, "Si183": 0.2, "O236": 0.08, "O252": 0.07}}, {"eV": 3.96, "spin": "both", "filling": 0.0, "share_on_the_near_atoms": 0.76, "largest_shares": {"Si193": 0.26, "Si183": 0.17, "O224": 0.06, "O252": 0.06}}, {"eV": 4.36, "spin": "both", "filling": 0.0, "share_on_the_near_atoms": 0.86, "largest_shares": {"Si183": 0.26, "Si193": 0.22, "O236": 0.08, "O210": 0.06}}], "included_correction_for_periodic_images_eV": 0.74, "near_atoms_angstrom": {"Si183": [1.4, -1.43, -0.13], "Si193": [-1.01, 1.01, -1.44], "O222": [-2.06, 0.3, -0.53], "O236": [2.09, -0.31, -0.98], "O252": [-0.23, 2.19, -0.81], "O210": [0.29, -2.23, -0.88], "O249": [1.56, -1.72, 1.38], "O216": [0.06, -0.37, 2.68], "O224": [-0.76, 0.38, -2.84], "Si205": [0.15, 1.16, 3.2], "Si202": [1.17, 3.14, -0.73], "Si179": [0.59, -1.91, 2.79], "O167": [-1.06, 2.01, 2.63], "O158": [3.12, 0.94, 1.35], "O234": [2.13, 2.27, -1.72], "Si190": [2.96, 0.89, -1.82], "Si187": [-3.53, -0.49, -0.61], "Si178": [0.98, -1.07, -6.09], "O154": [0.87, -0.63, -7.65], "Al144": [1.81, -0.94, -9.17], "Ga142": [-1.08, -0.21, -9.49], "N121": [-0.65, 1.6, -9.87], "N126": [0.18, -1.56, -9.95], "N135": [-2.88, -0.7, -9.82]}}, "change of HSE06's formation energy in a cell of twice the area, eV": 0.03}, {"charge": "+1", "formation_energy_eV": {"HSE06": 3.89, "HISS": 3.75, "r²SCAN": 4.57}, "in_HSE06": {"net_spin_moment_mu_B": 1, "atoms": [{"atom": "Si193", "bonds_angstrom": {"O222": 1.583, "O252": 1.589, "O224": 1.599}, "bond_angles_degrees": [112.4, 113.5, 119.5], "iao_charge": 1.58, "iao_charge_in_the_clean_stack": 1.83}, {"atom": "Si183", "bonds_angstrom": {"O249": 1.589, "O210": 1.589, "O236": 1.596}, "bond_angles_degrees": [110.5, 117.9, 120.6], "iao_charge": 1.61, "iao_charge_in_the_clean_stack": 1.84}, {"atom": "Ga142", "bonds_angstrom": {"N135": 1.896, "N121": 1.899, "N126": 1.907}, "bond_angles_degrees": [113.5, 116.2, 118.0], "iao_charge": 1.0, "iao_charge_in_the_clean_stack": 0.99}, {"atom": "O154", "bonds_angstrom": {"Si178": 1.629, "Al144": 1.809}, "bond_angles_degrees": [134.8], "iao_charge": -0.92, "iao_charge_in_the_clean_stack": -0.86}], "distances_across_the_defect_angstrom": {"Si193–Si183": 2.68}, "broken_bonds_angstrom": {"Ga142–O154": 2.76}, "largest_move_of_a_host_atom_angstrom": {"within 5 Å": 0.77, "beyond": 0.46}, "hirshfeld_spins": {"Si193": 0.29, "Si183": 0.27, "O236": 0.09, "O210": 0.07}, "hyperfine_couplings_MHz": [{"atom": "Si193", "isotope": "Si-29", "isotropic": -296.1, "principal_values": [-349.4, -269.8, -269.3]}, {"atom": "Si183", "isotope": "Si-29", "isotropic": -196.3, "principal_values": [-239.4, -175.0, -174.4]}, {"atom": "O236", "isotope": "O-17", "isotropic": -44.4, "principal_values": [-77.8, -27.9, -27.4]}, {"atom": "O222", "isotope": "O-17", "isotropic": -48.0, "principal_values": [-65.4, -39.4, -39.1]}], "localised_orbitals": [{"eV": -0.53, "spin": "up", "filling": 1.0, "share_on_the_near_atoms": 0.58, "largest_shares": {"Si193": 0.15, "Si183": 0.14, "O236": 0.07, "O210": 0.06}}, {"eV": 2.12, "spin": "down", "filling": 0.0, "share_on_the_near_atoms": 0.96, "largest_shares": {"Si193": 0.28, "Si183": 0.27, "O236": 0.09, "O210": 0.08}}], "included_correction_for_periodic_images_eV": 0.18, "near_atoms_angstrom": {"Si193": [-0.61, 0.52, -1.06], "Si183": [1.17, -1.26, -0.16], "O222": [-1.96, 0.09, -0.34], "O252": [-0.09, 1.95, -0.62], "O236": [2.27, -0.47, -1.02], "O249": [1.44, -1.59, 1.37], "O210": [0.39, -2.45, -0.86], "O224": [-0.6, 0.12, -2.61], "O216": [-0.09, -0.34, 2.76], "Si202": [1.21, 2.99, -0.68], "Si179": [0.52, -1.86, 2.75], "Si205": [0.12, 1.2, 3.22], "O234": [2.24, 2.17, -1.63], "Si187": [-3.44, -0.54, -0.58], "O158": [3.16, 0.98, 1.34], "O167": [-1.07, 2.1, 2.69], "Si190": [3.05, 0.77, -1.79], "Si178": [1.04, -1.1, -6.06], "O154": [0.9, -0.6, -7.6], "Al144": [1.81, -0.92, -9.13], "Ga142": [-1.08, -0.19, -9.48], "N121": [-0.63, 1.62, -9.86], "N126": [0.19, -1.54, -9.93], "N135": [-2.88, -0.69, -9.82]}}, "change of HSE06's formation energy in a cell of twice the area, eV": 0.0, "higher_forms_without_the_electronic_search": {"r²SCAN": [{"eV_higher": 0.68, "net_spin_moment_mu_B": 1, "new_bonds_angstrom": {"Si193–O236": 1.86}, "broken_bonds_angstrom": {"Ga142–O154": 2.77}}, {"eV_higher": 0.83, "net_spin_moment_mu_B": 1, "broken_bonds_angstrom": {"Ga142–O154": 2.5}}]}}, {"charge": "0", "formation_energy_eV": {"HSE06": 4.92, "HISS": 5.23, "r²SCAN": 5.11}, "in_HSE06": {"net_spin_moment_mu_B": 0, "atoms": [{"atom": "Si193", "bonds_angstrom": {"O222": 1.614, "O252": 1.628, "O224": 1.65, "Si183": 2.337}, "bond_angles_degrees": [103.2, 106.5, 107.6, 112.3, 112.6, 114.5], "iao_charge": 1.37, "iao_charge_in_the_clean_stack": 1.83}, {"atom": "Si183", "bonds_angstrom": {"O210": 1.632, "O236": 1.637, "O249": 1.648, "Si193": 2.337}, "bond_angles_degrees": [98.9, 101.9, 103.3, 112.9, 113.3, 126.4], "iao_charge": 1.39, "iao_charge_in_the_clean_stack": 1.84}, {"atom": "Ga142", "bonds_angstrom": {"N121": 1.904, "N135": 1.905, "N126": 1.911}, "bond_angles_degrees": [112.5, 115.2, 117.7], "iao_charge": 0.99, "iao_charge_in_the_clean_stack": 0.99}, {"atom": "O154", "bonds_angstrom": {"Si178": 1.646, "Al144": 1.823}, "bond_angles_degrees": [132.1], "iao_charge": -0.91, "iao_charge_in_the_clean_stack": -0.86}], "distances_across_the_defect_angstrom": {"Si193–Si183": 2.34}, "new_bonds_angstrom": {"Si183–Si193": 2.34}, "broken_bonds_angstrom": {"Ga142–O154": 2.66}, "largest_move_of_a_host_atom_angstrom": {"within 5 Å": 0.74, "beyond": 0.4}, "localised_orbitals": [{"eV": 0.47, "spin": "both", "filling": 1.0, "share_on_the_near_atoms": 0.93, "largest_shares": {"Si193": 0.22, "Si183": 0.21, "O236": 0.11, "O210": 0.09}}], "included_correction_for_periodic_images_eV": 0.0, "near_atoms_angstrom": {"Si193": [-0.53, 0.41, -0.92], "Si183": [1.05, -1.15, -0.2], "O222": [-2.0, 0.13, -0.32], "O252": [-0.15, 1.96, -0.59], "O249": [1.4, -1.54, 1.37], "O224": [-0.63, 0.12, -2.54], "O236": [2.36, -0.59, -1.01], "O210": [0.46, -2.54, -0.81], "O216": [-0.17, -0.34, 2.82], "Si202": [1.15, 2.93, -0.68], "Si179": [0.5, -1.83, 2.71], "O234": [2.2, 2.09, -1.61], "Si205": [0.12, 1.2, 3.23], "Si187": [-3.44, -0.53, -0.57], "Si190": [3.02, 0.69, -1.78], "O158": [3.19, 0.99, 1.32], "O167": [-1.07, 2.13, 2.73], "Si178": [1.01, -1.08, -6.05], "O154": [0.83, -0.59, -7.61], "Al144": [1.8, -0.92, -9.12], "Ga142": [-1.06, -0.19, -9.44], "N121": [-0.62, 1.62, -9.86], "N126": [0.19, -1.54, -9.94], "N135": [-2.86, -0.68, -9.81]}}, "change of HSE06's formation energy in a cell of twice the area, eV": 0.0}], "to_add_to_HSE06's_formation_energies_eV": {"with O from amorphous SiO₂ that is in equilibrium with the element Si": -4.29}, "agreement_of_the_functionals": {"formation_energies_of_one_sign": "3 of 3"}, "run_times": ["r²SCAN relaxation in our DFT code, 15 runs (265 to 266 atoms): 43 to 745 s each on 16 vCPUs (AMD EPYC, AMD EPYC 9755, Intel Xeon).", "search of the defect's forms with the learned potential PET-MAD, 2 runs (265 atoms): 312 to 373 s each on 16 vCPUs (AMD EPYC).", "r²SCAN single point with a search for lower states in our DFT code, 4 runs (265 to 266 atoms): 146 to 350 s each on 16 vCPUs (AMD EPYC).", "r²SCAN rough single points on the proposed forms in our DFT code, 2 runs (265 atoms): 76 to 151 s each on 16 vCPUs (AMD EPYC, Intel Xeon 6975P-C).", "relaxations with a learned potential, and not DFT, 6 runs (265 atoms): 7 to 18 s each on one shared H100.", "HSE06 relaxation in our DFT code, 4 runs (266 to 531 atoms): 25 to 89 s each on one H100.", "HSE06 single point with a search for lower states in our DFT code (266 atoms): 35 s on one H200.", "HSE06 relaxation in our DFT code, 2 runs (265 atoms): 587 to 1,238 s each on 16 vCPUs (AMD EPYC, Intel Xeon).", "HSE06 relaxation in our DFT code (265 atoms): 439 s on 32 vCPUs (AMD EPYC).", "HSE06 single point with a search for lower states in our DFT code, 6 runs (265 atoms): 670 to 2,966 s each on 32 vCPUs (AMD EPYC, Intel Xeon).", "HISS single point with a search for lower states in our DFT code, 3 runs (265 atoms): 713 to 1,172 s each on 32 vCPUs (AMD EPYC).", "HISS single point with a search for lower states in our DFT code (266 atoms): 73 s on one H100.", "TASK single point with a search for lower states in our DFT code, 4 runs (265 to 266 atoms): 122 to 524 s each on 16 vCPUs (AMD EPYC, AMD EPYC 9755, Intel Xeon 6975P-C).", "HSE06 relaxation in our DFT code (532 atoms): 41 s on one H200."]}